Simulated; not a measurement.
{"formula": "SrCd2Sb2", "space_group": "P-3m1", "property": "Bader charges", "method": {"name": "r²SCAN+rVV10, with Bader's analysis of the density", "program": "our DFT code", "known_error": "In our tests on over 100 crystals, our DFT code's and VASP's mean charges of an element differed by 0.01 e in the median, and by about 0.3 e at most, in perchlorates, where our DFT code's match a calculation with all the electrons."}, "notes": ["A Bader charge is not an oxidation state: in a salt it's usually smaller, and in an alloy it also counts how the atoms share the space.", "Our own script averages the atoms' charges, and gives any maximum of the density on a bond between two like atoms of a non-metal or metalloid to those atoms.", "The values leave out spin–orbit coupling.", "The remaining notes are on the crystal's structure and ground state.", "The ground state's two gaps alone don't show whether spin–orbit coupling has inverted the bands.", "With spin–orbit coupling a gap in r²SCAN+rVV10 is usually too narrow, unless the bands are inverted, so it needn't be nearer the real one than the gap without."], "caution": "The crystal's structure or ground state is in some doubt; see the notes after the results.", "values": {"mean_charges_e": {"Sr": 1.43, "Cd": 0.35, "Sb": -1.07}, "mean_basin_volumes_Å3": {"Sr": 20.7, "Cd": 24.3, "Sb": 40.9}}, "structure": {"cell": {"a": 4.723, "c": 7.816}, "sites": [["Sr", "1a", 0, 0, 0], ["Cd", "2d", "1/3", "2/3", 0.3691], ["Sb", "2d", "1/3", "2/3", 0.7496]], "relaxed_in": "r²SCAN+rVV10", "starting_structure": "a measured one from the Crystallography Open Database"}, "ground_state": {"method": "r²SCAN+rVV10", "program": "our DFT code", "energy_above_hull_meV_per_atom": 0, "magnetic_order": "none"}, "notes_on_the_results": {"notes": ["The remaining notes are on the crystal's structure and ground state.", "In r²SCAN+rVV10, a gap as narrow as this crystal's is often half the real one, or less."]}, "run_times": {"this_property": ["Our DFT code, r²SCAN+rVV10 single point with Bader charges (5 atoms, 288 k-points): 13 s on 4 vCPUs (AMD EPYC)."]}}